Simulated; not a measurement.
{"formula": "Ti4Ir3Cu", "space_group": "Fmmm", "property": "Bader charges", "method": {"name": "r²SCAN, with Bader's analysis of the density", "program": "our DFT code", "known_error": "In our tests on over 100 crystals, our DFT code's and VASP's mean charges of an element differed by 0.01 e in the median, and by about 0.3 e at most, in perchlorates, where our DFT code's match a calculation with all the electrons."}, "notes": ["Sites are numbered by element in the order of the structure's list, and are given only where an element's atoms differ by 0.05 e or more.", "A Bader charge is not an oxidation state: in a salt it's usually smaller, and in an alloy it also counts how the atoms share the space.", "Our own script averages the atoms' charges, and gives any maximum of the density on a bond between two like atoms of a non-metal or metalloid to those atoms.", "Electrons between the atoms, as in an electride, count as an atom's unless the density has a maximum there.", "The values leave out spin–orbit coupling."], "structure": {"cell": {"a": 5.934, "b": 6.73, "c": 11.777}, "sites": [["Ti", "16j", 0.25, 0.25, 0.1243], ["Ir", "4a", 0, 0, 0], ["Ir", "8i", 0, 0, 0.255], ["Cu", "4b", 0, 0, 0.5]], "relaxed_in": "r²SCAN", "starting_structure": "a calculated one from the Alexandria database"}, "values": {"mean_charges_e": {"Ti": 1.48, "Ir": -1.79, "Cu": -0.54}, "charges_of_unlike_sites_e": {"Ir1": -2.07, "Ir2": -1.65}, "mean_basin_volumes_Å3": {"Ti": 9.3, "Ir": 22.1, "Cu": 14.1}}, "ground_state": {"method": "r²SCAN", "program": "our DFT code", "energy_above_hull_meV_per_atom": 20, "magnetic_order": "none"}, "run_times": {"this_property": ["Our DFT code, r²SCAN single point with Bader charges (8 atoms, 720 k-points): 35 s on 4 vCPUs (AMD EPYC)."]}}